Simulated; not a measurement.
{"formula": "FrNiO2", "space_group": "C2/m", "property": "Bader charges", "method": {"name": "r²SCAN+U (U = 2.4 eV on Ni), with Bader's analysis of the density", "program": "our DFT code", "known_error": "In our tests on over 100 crystals, our DFT code's and VASP's mean charges of an element differed by 0.01 e in the median, and by about 0.3 e at most, in perchlorates, where our DFT code's match a calculation with all the electrons."}, "notes": ["A Bader charge is not an oxidation state: in a salt it's usually smaller, and in an alloy it also counts how the atoms share the space.", "Our own script averages the atoms' charges, and gives any maximum of the density on a bond between two like atoms of a non-metal or metalloid to those atoms.", "The values leave out spin–orbit coupling.", "The remaining notes are on the crystal's structure and ground state.", "Rough estimates, from structures that learned potentials relaxed, put some other structures of this formula higher, and DFT didn't calculate them.", "Nearly all the compounds of Fr from which the hull is built are copies of like elements' compounds, so a missing competing phase is likelier than usual.", "In our tests on oxides, the gap in r²SCAN with a U missed measured ones by 0.5 eV on average, and was about as often too wide as too narrow.", "r²SCAN+U can choose the wrong magnetic order, or give one to a crystal that really has none."], "caution": "The crystal's structure or ground state is in some doubt; see the notes after the results.", "structure": {"cell": {"a": 12.273, "b": 5.538, "c": 5.412, "beta": 91.43}, "sites": [["Fr", "4i", 0.1812, 0, 0.2443], ["Ni", "4i", 0.4987, 0, 0.25], ["O", "4i", 0.401, 0, 0.0011], ["O", "4i", 0.4013, 0, 0.5062]], "relaxed_in": "r²SCAN+U (U = 2.4 eV on Ni)", "starting_structure": "a guess, made by putting other elements into another crystal's structure, with its cell estimated from like compounds, by learned potentials and a fit to DFT's volumes"}, "values": {"mean_charges_e": {"Fr": 0.88, "Ni": 1.26, "O": -1.07}, "mean_basin_volumes_Å3": {"Fr": 42.0, "Ni": 13.0, "O": 16.2}}, "ground_state": {"method": "r²SCAN+U", "program": "our DFT code", "energy_above_hull_meV_per_atom": 0, "magnetic_order": "antiferromagnetic", "kind_of_order_is_decided_in_this_method": false}, "notes_on_the_results": {"notes": ["The basins leave out 5% of the cell, where the density is under 0.001 electrons per bohr³.", "The remaining notes are on the crystal's structure and ground state.", "The magnetic order is undecided, since the lowest states are too close to rank with confidence.", "The gap depends on the order: in r²SCAN+U and on the same k-points, another state, with a net moment of 1.0 μB per formula unit, has a gap that is 0.10 eV narrower."]}, "run_times": {"this_property": ["Our DFT code, r²SCAN+U single point with Bader charges (16 atoms, 120 k-points, spin-polarised): 80 s on 16 vCPUs (Intel Xeon)."]}}